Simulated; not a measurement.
{"conductor": "Os2Al3 (Os2Al3 type)", "space_group": "I4/mmm (139)", "shape": "a free-standing (110) film", "atoms_in_the_bare_cut's_repeat": "Al24Os16", "nominal_thickness_nm_at_r²SCAN's_lattice": 1.76, "series": ["The (110) films of Os2Al3 (Os2Al3 type)", "Conductors' bare films of about 1.8 nm in thickness"], "about": "The ballistic conductance counts the channels that are open along the current, with the atoms at rest. It's the most that this perfect periodic structure could pass, with ideal contacts, and isn't a resistivity: a real line conducts far less once it's longer than a mean free path, and roughness can scatter its surface's states most.", "method": "Plane-wave PAW DFT in VASP, in r²SCAN, PBEsol, RPBE and PBEsol+SOC, at 450 eV, with the datasets Al and Os, about 15 Å of vacuum and no dipole correction. The structure is r²SCAN's, and in PBEsol and RPBE it's scaled evenly to that method's own bulk volume, without being relaxed again. PBEsol+SOC adds spin–orbit coupling to PBEsol's converged potential, without further self-consistency. The self-consistent run, which gives the work function, has a Gaussian smearing of 0.06 eV, and k-points that span 60 Å or more. In its fixed potential we took the bands and their slopes at 88 k-points in r²SCAN. Our own script then continued each level linearly across its cell of that mesh, found the chemical potential at 300 K, and averaged the number of open channels over the electrons' energies. The bulk's values are calculated likewise, along the same direction. The nominal thickness is that of a layer that holds the conductor's atoms at the bulk's mean volume for an atom. The excess energy is at 0 K, over as much of the bulk crystal as its atoms make. 1 fΩ m² is 10⁻¹⁵ Ω m², and one quantum is 77.5 µS.", "structure_found_by": "It's a flat cut through the crystal. It keeps r²SCAN's bulk lattice along its plane, in the shortest repeat. PBEsol relaxed all its atoms, both as cut and from a shaken start with no symmetry. The shaken one ended no lower, to within 11 meV, so r²SCAN then relaxed the other. Longer repeats and other packings weren't searched, so it needn't be the lowest form, and a real film might reconstruct or break up. r²SCAN's relaxation has 0.1 eV of smearing, and k-points that span 40 Å or more. With those it also tried a start with parallel moments and one with mixed signs. No moment of 0.1 μB stayed that lowers the cell by 3 meV, so the final runs start with no spin.", "tests": "Our sums gave free electrons' exact conductance within 1% in one, two and three dimensions, but they can miscount at a node or a small gap, usually upwards, unless the mesh there is very fine. Several metals' bulk conductances are within about 1% of those that a second code, our DFT code, gave by another method, and CoSi's and CuAl2's within 3%. A finer mesh moved most tested bulks' by at most about 1%. In seven films, of Cu, Ru, Mo, NiAl, MoP, CoSi and NbAs, a cutoff of 600 eV, 5 Å more vacuum, denser k-points or a finer mesh for the bands moved r²SCAN's conductance by at most 1.1%, its excess energy by 0.4% and its work function by 0.03 eV (0.7%). ", "lab_check": "The conductance hasn't been checked against measurements. The work functions missed our check, on 24 clean faces of ten elements, in films of 1.5 nm or more, against Derry, Kern and Worth's recommended values (as arXiv:1902.07811 quotes them). On average r²SCAN's were 0.28 eV (5.9%) off, PBEsol's 0.20 eV (4.2%) and RPBE's 0.41 eV (8.7%), mostly too low, where our mark was 5%. Their changes between faces were 38 to 43% off, against a mark of 35%, though about 89% had the right sign.", "results": {"r²SCAN": {"ballistic_conductance_along": {"[1-10]": {"in_quanta_of_2e2_over_h_per_nm_of_width": 12.2, "per_area_of_the_cross_section_per_fOhm_m2": 0.536, "the_bulk's_per_fOhm_m2": 0.558, "over_the_bulk's": 0.961, "quanta_with_the_chemical_potential_shifted_by_eV": {"-0.2": 14.9, "-0.1": 13.5, "+0.1": 9.74, "+0.2": 8.47}, "conductivity_over_the_bulk's_if_all_states_had_one_lifetime": 0.573}, "[1-1-1]": {"in_quanta_of_2e2_over_h_per_nm_of_width": 7.88, "per_area_of_the_cross_section_per_fOhm_m2": 0.347, "the_bulk's_per_fOhm_m2": 0.3, "over_the_bulk's": 1.16, "quanta_with_the_chemical_potential_shifted_by_eV": {"-0.2": 8.86, "-0.1": 8.01, "+0.1": 6.66, "+0.2": 5.46}, "conductivity_over_the_bulk's_if_all_states_had_one_lifetime": 0.784}}, "density_of_states_at_the_chemical_potential_per_eV_and_atom_of_the_conductor": 0.583, "the_bulk's_density_of_states": 0.296, "work_function_eV": 4.87, "excess_energy_eV_per_atom": 0.23, "excess_energy_per_nominal_surface_J_m2": 2.37}, "PBEsol": {"lengths_scaled_by": 0.9995, "ballistic_conductance_along": {"[1-10]": {"in_quanta_of_2e2_over_h_per_nm_of_width": 12.4, "per_area_of_the_cross_section_per_fOhm_m2": 0.549, "the_bulk's_per_fOhm_m2": 0.579, "over_the_bulk's": 0.947, "quanta_with_the_chemical_potential_shifted_by_eV": {"-0.2": 14.1, "-0.1": 14.5, "+0.1": 9.43, "+0.2": 8.01}, "conductivity_over_the_bulk's_if_all_states_had_one_lifetime": 0.499}, "[1-1-1]": {"in_quanta_of_2e2_over_h_per_nm_of_width": 8.36, "per_area_of_the_cross_section_per_fOhm_m2": 0.369, "the_bulk's_per_fOhm_m2": 0.31, "over_the_bulk's": 1.19, "quanta_with_the_chemical_potential_shifted_by_eV": {"-0.2": 9.44, "-0.1": 8.93, "+0.1": 6.44, "+0.2": 5.76}, "conductivity_over_the_bulk's_if_all_states_had_one_lifetime": 0.768}}, "density_of_states_at_the_chemical_potential_per_eV_and_atom_of_the_conductor": 0.709, "the_bulk's_density_of_states": 0.339, "work_function_eV": 4.92, "excess_energy_eV_per_atom": 0.232, "excess_energy_per_nominal_surface_J_m2": 2.4}, "RPBE": {"lengths_scaled_by": 1.0121, "ballistic_conductance_along": {"[1-10]": {"in_quanta_of_2e2_over_h_per_nm_of_width": 12.1, "per_area_of_the_cross_section_per_fOhm_m2": 0.525, "the_bulk's_per_fOhm_m2": 0.557, "over_the_bulk's": 0.942, "quanta_with_the_chemical_potential_shifted_by_eV": {"-0.2": 13.7, "-0.1": 14.0, "+0.1": 9.29, "+0.2": 7.66}, "conductivity_over_the_bulk's_if_all_states_had_one_lifetime": 0.515}, "[1-1-1]": {"in_quanta_of_2e2_over_h_per_nm_of_width": 8.08, "per_area_of_the_cross_section_per_fOhm_m2": 0.352, "the_bulk's_per_fOhm_m2": 0.299, "over_the_bulk's": 1.18, "quanta_with_the_chemical_potential_shifted_by_eV": {"-0.2": 9.19, "-0.1": 8.61, "+0.1": 6.41, "+0.2": 5.48}, "conductivity_over_the_bulk's_if_all_states_had_one_lifetime": 0.759}}, "density_of_states_at_the_chemical_potential_per_eV_and_atom_of_the_conductor": 0.702, "the_bulk's_density_of_states": 0.349, "work_function_eV": 4.69, "excess_energy_eV_per_atom": 0.198, "excess_energy_per_nominal_surface_J_m2": 1.99}, "PBEsol+SOC": {"lengths_scaled_by": 0.9995, "ballistic_conductance_along": {"[1-10]": {"in_quanta_of_2e2_over_h_per_nm_of_width": 10.9, "per_area_of_the_cross_section_per_fOhm_m2": 0.482, "the_bulk's_per_fOhm_m2": 0.554, "over_the_bulk's": 0.87, "quanta_with_the_chemical_potential_shifted_by_eV": {"-0.2": 10.9, "-0.1": 12.0, "+0.1": 9.58, "+0.2": 7.08}, "conductivity_over_the_bulk's_if_all_states_had_one_lifetime": 0.438}, "[1-1-1]": {"in_quanta_of_2e2_over_h_per_nm_of_width": 6.35, "per_area_of_the_cross_section_per_fOhm_m2": 0.28, "the_bulk's_per_fOhm_m2": 0.288, "over_the_bulk's": 0.972, "quanta_with_the_chemical_potential_shifted_by_eV": {"-0.2": 8.11, "-0.1": 6.9, "+0.1": 5.54, "+0.2": 4.11}, "conductivity_over_the_bulk's_if_all_states_had_one_lifetime": 0.543}}, "density_of_states_at_the_chemical_potential_per_eV_and_atom_of_the_conductor": 0.659, "the_bulk's_density_of_states": 0.395}}, "agreement_on_the_conductance_per_area": {"[1-10]": {"range_across_methods_as_percent_of_their_mean": 13, "it_is": "below the bulk's in every method"}, "[1-1-1]": {"range_across_methods_as_percent_of_their_mean": 26, "it_is": "within 3% of the bulk's in at least one method"}}, "inside_the_film": {"about": "In r²SCAN. The shares of the conductance along [1-10] weigh each state by its projections on the atoms' spheres, which favour d orbitals.", "layers": 8, "spacings_of_the_top_layers_in_the_bulk_and_here_A": [[2.196, 2.204], [2.196, 2.187], [2.196, 2.198]], "percent_of_the_conductance_by_layer_from_the_top": [["Al3Os2", 22.6], ["Al3Os2", 10.1], ["Al3Os2", 8.3], ["Al3Os2", 9.0], ["Al3Os2", 9.0], ["Al3Os2", 8.3], ["Al3Os2", 10.1], ["Al3Os2", 22.6]]}, "structure_in_r²SCAN": {"repeat_A": [[4.3928, 0.0, 0.0], [2.1964, 7.0801, 0.0]], "currents'_directions": {"[1-10]": [1.0, 0.0, 0.0], "[1-1-1]": [0.296, 0.955, 0.0]}, "atoms_A": [["Os", 4.393, 1.442, 7.589], ["Os", 2.196, 5.638, 7.589], ["Al", 4.393, 4.276, 7.395], ["Al", 2.196, 2.804, 7.395], ["Al", 2.196, 0.0, 7.59], ["Os", 2.196, 1.552, 9.723], ["Os", 4.393, 5.528, 9.723], ["Al", 2.196, 4.287, 9.692], ["Al", 4.393, 2.793, 9.692], ["Al", 0.0, 0.0, 9.749], ["Os", 4.393, 1.52, 11.904], ["Os", 2.196, 5.56, 11.904], ["Al", 4.393, 4.3, 11.913], ["Al", 2.196, 2.78, 11.913], ["Al", 2.196, 0.0, 11.879], ["Os", 2.196, 1.508, 14.098], ["Os", 4.393, 5.572, 14.098], ["Al", 2.196, 4.307, 14.108], ["Al", 4.393, 2.773, 14.108], ["Al", 0.0, 0.0, 14.093], ["Os", 4.393, 1.508, 16.302], ["Os", 2.196, 5.572, 16.302], ["Al", 4.393, 4.307, 16.292], ["Al", 2.196, 2.773, 16.292], ["Al", 2.196, 0.0, 16.307], ["Os", 2.196, 1.52, 18.496], ["Os", 4.393, 5.56, 18.496], ["Al", 2.196, 4.3, 18.487], ["Al", 4.393, 2.78, 18.487], ["Al", 0.0, 0.0, 18.521], ["Os", 4.393, 1.552, 20.677], ["Os", 2.196, 5.528, 20.677], ["Al", 4.393, 4.287, 20.708], ["Al", 2.196, 2.793, 20.708], ["Al", 2.196, 0.0, 20.651], ["Os", 2.196, 1.442, 22.811], ["Os", 4.393, 5.638, 22.811], ["Al", 2.196, 4.276, 23.005], ["Al", 4.393, 2.804, 23.005], ["Al", 0.0, 0.0, 22.81]]}, "run_times": ["r²SCAN relaxation of a bulk crystal, in VASP, 2 runs (5 atoms): 570 to 587 s each on 16 vCPUs (AMD EPYC, Intel Xeon).", "r²SCAN bands of a bulk crystal, in VASP (5 atoms): 2,963 s on 32 vCPUs (AMD EPYC).", "PBEsol relaxation of a bulk crystal, in VASP, 2 runs (5 atoms): 87 to 147 s each on 16 vCPUs (AMD EPYC).", "PBEsol bands of a bulk crystal, in VASP (5 atoms): 611 s on 32 vCPUs (AMD EPYC).", "RPBE relaxation of a bulk crystal, in VASP, 2 runs (5 atoms): 107 to 230 s each on 16 vCPUs (AMD EPYC).", "RPBE bands of a bulk crystal, in VASP (5 atoms): 566 s on 32 vCPUs (AMD EPYC).", "PBEsol bands with spin–orbit coupling of a bulk crystal, in VASP (5 atoms): 3,142 s on 32 vCPUs (Intel Xeon).", "PBEsol relaxation of a film, in VASP, 2 runs (40 atoms): 706 to 1,891 s each on 32 vCPUs (AMD EPYC, Intel Xeon).", "r²SCAN relaxation of a film, in VASP (40 atoms): 1,836 s on 32 vCPUs (AMD EPYC).", "r²SCAN single point of a film, in VASP, 2 runs (40 atoms): 1,902 to 5,048 s each on 32 vCPUs (AMD EPYC, Intel Xeon).", "r²SCAN bands of a film, in VASP (40 atoms): 4,679 s on 32 vCPUs (AMD EPYC).", "r²SCAN single point of a bulk crystal, in VASP (5 atoms): 930 s on 16 vCPUs (Intel Xeon).", "PBEsol bands of a film, in VASP (40 atoms): 2,308 s on 32 vCPUs (AMD EPYC).", "PBEsol single point of a bulk crystal, in VASP (5 atoms): 348 s on 16 vCPUs (Intel Xeon).", "RPBE bands of a film, in VASP (40 atoms): 1,884 s on 32 vCPUs (Intel Xeon).", "RPBE single point of a bulk crystal, in VASP (5 atoms): 496 s on 16 vCPUs (AMD EPYC).", "PBEsol bands with spin–orbit coupling of a film, in VASP (40 atoms): 9,659 s on 32 vCPUs (AMD EPYC)."]}